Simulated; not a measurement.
{"formula": "CuV2S4", "space_group": "Fd-3m", "property": "cell", "units": {"volume": "Å³ per atom", "a": "Å"}, "notes": ["A calculated cell leaves out zero-point and thermal expansion, unless its method names them.", "The starting structure is a calculated one from the Materials Project, with 14 atoms in the primitive cell.", "The ground states with a U are in PBE+U (U = 2.4 eV on V).", "Each ground state has the lowest of a few collinear magnetic orders, which needn't be the real crystal's.", "A method without structure_from relaxed the crystal itself. Its time sums all of its runs on this crystal, with any search of magnetic orders. A method with structure_from starts from that ground state, whose runs its time leaves out, and so does one with relaxed_again_from, which then relaxes the crystal by its own method. Runs on elements and free atoms, which many crystals share, are mostly left out too. Machines differ, so like runs' times can differ severalfold. K-points are counted before symmetry."], "notes_on_several_methods": [{"methods": ["LDA", "AM05", "BLYP", "PBE", "PBEsol", "revPBE", "RPBE", "BEEF-vdW", "optB86b-vdW", "optB88-vdW", "PBE+D3", "rev-vdW-DF2", "revPBE+D3", "rVV10", "vdW-DF-cx", "vdW-DF2", "vdW-DF3-opt2", "LAK", "MS2", "OFR2", "revTPSS", "r²SCAN", "r²SCAN+D3", "r²SCAN+D4", "r²SCAN+rVV10", "SCAN"], "note": "The ground state's runs didn't search the filling of the open d or f shell, so a state of lower energy, perhaps with a gap, may have been missed."}], "calculated": {"the local density approximation": [{"method": "LDA", "program": "our DFT code", "values": {"volume": 15.41, "a": 9.521}, "magnetic_order": "antiferromagnetic, undecided", "vCPU_hours": 0.69, "longest_run": "Our DFT code, LDA single point with band energies (14 atoms, 432 k-points, bands at 171 k-points, spin-polarised): 50 s on 16 vCPUs (Intel Xeon)"}], "GGAs": [{"method": "AM05", "program": "VASP 6.6.1", "values": {"volume": 16.11}, "magnetic_order": "antiferromagnetic", "notes_on_the_results": {"notes": ["Its relaxed structure has space group I4_122."]}}, {"method": "BLYP", "program": "our DFT code", "values": {"volume": 18.12, "a": 10.048}, "magnetic_order": "antiferromagnetic, undecided", "vCPU_hours": 1.0, "longest_run": "Our DFT code, BLYP single point (28 atoms, 64 k-points, spin-polarised, light settings): 54 s on 4 vCPUs (Intel Xeon)"}, {"method": "PBE", "program": "our DFT code", "values": {"volume": 16.99, "a": 9.836}, "magnetic_order": "antiferromagnetic", "vCPU_hours": 0.65, "longest_run": "Our DFT code, PBE single point (28 atoms, 64 k-points, spin-polarised, light settings): 71 s on 4 vCPUs (Intel Xeon)"}, {"method": "PBEsol", "program": "our DFT code", "values": {"volume": 16.08, "a": 9.657}, "magnetic_order": "antiferromagnetic", "vCPU_hours": 0.79, "longest_run": "Our DFT code, PBEsol single point (14 atoms, 4×4×4 k-mesh, spin-polarised, light settings): 75 s on 4 vCPUs (Intel Xeon)"}, {"method": "revPBE", "program": "our DFT code", "values": {"volume": 17.44, "a": 9.922}, "magnetic_order": "antiferromagnetic, undecided", "vCPU_hours": 0.79, "longest_run": "Our DFT code, revPBE single point (28 atoms, 64 k-points, spin-polarised, light settings): 64 s on 4 vCPUs (Intel Xeon)"}, {"method": "RPBE", "program": "our DFT code", "values": {"volume": 17.8, "a": 9.99}, "magnetic_order": "ferromagnetic, undecided", "vCPU_hours": 1.1, "longest_run": "Our DFT code, RPBE single point (28 atoms, 64 k-points, spin-polarised, light settings): 74 s on 4 vCPUs (Intel Xeon)"}], "GGAs with dispersion forces": [{"method": "BEEF-vdW", "program": "VASP 6.6.1", "values": {"volume": 17.58, "a": 9.948}, "magnetic_order": "ferromagnetic"}, {"method": "optB86b-vdW", "program": "VASP 6.6.1", "values": {"volume": 16.66, "a": 9.772}, "magnetic_order": "antiferromagnetic"}, {"method": "optB88-vdW", "program": "VASP 6.6.1", "values": {"volume": 17.05, "a": 9.847}, "magnetic_order": "antiferromagnetic"}, {"method": "PBE+D3", "program": "our DFT code", "values": {"volume": 16.28, "a": 9.696}, "magnetic_order": "antiferromagnetic", "vCPU_hours": 0.81, "longest_run": "Our DFT code, PBE+D3 single point (28 atoms, 108 k-points, spin-polarised, light settings): 29 s on 16 vCPUs (AMD EPYC)"}, {"method": "rev-vdW-DF2", "program": "VASP 6.6.1", "values": {"volume": 16.7, "a": 9.778}, "magnetic_order": "antiferromagnetic"}, {"method": "revPBE+D3", "program": "our DFT code", "values": {"volume": 15.98, "a": 9.637}, "magnetic_order": "antiferromagnetic, undecided", "vCPU_hours": 2.1, "longest_run": "Our DFT code, revPBE+D3 relaxation (14 atoms, 384 k-points, spin-polarised, 3 steps): 97 s on 16 vCPUs (Intel Xeon)"}, {"method": "rVV10", "program": "VASP 6.6.1", "values": {"volume": 17.37, "a": 9.907}, "magnetic_order": "antiferromagnetic"}, {"method": "vdW-DF-cx", "program": "VASP 6.6.1", "values": {"volume": 16.39, "a": 9.718}, "magnetic_order": "antiferromagnetic"}, {"method": "vdW-DF2", "program": "VASP 6.6.1", "values": {"volume": 18.75, "a": 10.165}, "magnetic_order": "ferromagnetic"}, {"method": "vdW-DF3-opt2", "program": "VASP 6.6.1", "values": {"volume": 16.6, "a": 9.759}, "magnetic_order": "antiferromagnetic"}], "meta-GGAs": [{"method": "LAK", "program": "VASP 6.6.1", "values": {"volume": 17.9, "a": 10.008}, "magnetic_order": "ferromagnetic"}, {"method": "MS2", "program": "VASP 6.6.1", "notes": ["In our tests on magnetic metals, MS2's runs in VASP on one structure settled in states up to 0.17 eV per atom apart."], "values": {"volume": 17.21, "a": 9.878}, "magnetic_order": "ferrimagnetic", "notes_on_the_results": {"notes": ["Its ground state is ferrimagnetic by opposed spins, unequal in size or number, on sites that are all alike in the starting structure."]}}, {"method": "OFR2", "program": "VASP 6.6.1", "values": {"volume": 16.63, "a": 9.765}, "magnetic_order": "antiferromagnetic"}, {"method": "revTPSS", "program": "VASP 6.6.1", "values": {"volume": 16.78, "a": 9.796}, "magnetic_order": "antiferromagnetic"}, {"method": "r²SCAN", "program": "our DFT code", "values": {"volume": 17.1, "a": 9.857}, "magnetic_order": "ferromagnetic", "vCPU_hours": 0.88, "longest_run": "Our DFT code, r²SCAN single point (28 atoms, 64 k-points, spin-polarised, light settings): 36 s on 16 vCPUs (Intel Xeon)"}, {"method": "r²SCAN", "program": "VASP 6.6.1", "values": {"volume": 17.12, "a": 9.86}, "magnetic_order": "ferromagnetic"}, {"method": "r²SCAN+D3", "program": "our DFT code", "values": {"volume": 16.8, "a": 9.798}, "magnetic_order": "ferromagnetic", "vCPU_hours": 0.76, "longest_run": "Our DFT code, r²SCAN+D3 single point with band energies (14 atoms, 7×7×7 k-mesh, bands at 2 k-points, spin-polarised): 35 s on 4 vCPUs (Intel Xeon)"}, {"method": "r²SCAN+D4", "program": "our DFT code", "values": {"volume": 16.91, "a": 9.821}, "magnetic_order": "ferromagnetic", "vCPU_hours": 1.0, "longest_run": "Our DFT code, r²SCAN+D4 single point (28 atoms, 64 k-points, spin-polarised, light settings): 54 s on 16 vCPUs (Intel Xeon)"}, {"method": "r²SCAN+rVV10", "program": "our DFT code", "values": {"volume": 16.92, "a": 9.822}, "magnetic_order": "ferromagnetic", "vCPU_hours": 0.97, "longest_run": "Our DFT code, r²SCAN+rVV10 relaxation (14 atoms, 6×6×6 k-mesh, spin-polarised, 5 steps): 40 s on 16 vCPUs (Intel Xeon)"}, {"method": "SCAN", "program": "VASP 6.6.1", "values": {"volume": 17.01, "a": 9.839}, "magnetic_order": "ferromagnetic"}], "functionals with a Hubbard U": [{"method": "PBE+U", "program": "our DFT code", "values": {"volume": 17.94}, "magnetic_order": "ferromagnetic", "vCPU_hours": 4.5, "longest_run": "Our DFT code, PBE+U search for the lowest filling of the orbitals (14 atoms, 2×2×2 k-mesh, spin-polarised, light settings): 5.6 min on 4 vCPUs (Intel Xeon)"}], "hybrid functionals": [{"method": "B3LYP", "program": "our DFT code", "values": {"volume": 18.28, "a": 10.078}, "magnetic_order": "ferromagnetic, undecided", "vCPU_hours": 57, "longest_run": "Our DFT code, B3LYP relaxation (14 atoms, 4×4×4 k-mesh, spin-polarised, 6 steps): 72 min on 16 vCPUs (Intel Xeon)"}, {"method": "HSE06", "program": "our DFT code", "values": {"volume": 17.44, "a": 9.922}, "magnetic_order": "ferromagnetic, undecided", "vCPU_hours": 41, "longest_run": "Our DFT code, HSE06 relaxation (14 atoms, 4×4×4 k-mesh, spin-polarised, 4 steps): 41 min on 16 vCPUs (Intel Xeon)"}, {"method": "HSE06+D3", "program": "our DFT code", "values": {"volume": 16.65, "a": 9.769}, "magnetic_order": "ferromagnetic, undecided", "vCPU_hours": 48, "longest_run": "Our DFT code, HSE06+D3 relaxation (14 atoms, 4×4×4 k-mesh, spin-polarised, 4 steps): 78 min on 16 vCPUs (Intel Xeon)"}, {"method": "HSEsol", "program": "our DFT code", "values": {"volume": 16.82, "a": 9.803}, "magnetic_order": "ferromagnetic, undecided", "vCPU_hours": 34, "longest_run": "Our DFT code, HSEsol relaxation (14 atoms, 4×4×4 k-mesh, spin-polarised, 5 steps): 31 min on 16 vCPUs (AMD EPYC)"}, {"method": "PBE0", "program": "our DFT code", "values": {"volume": 17.44, "a": 9.921}, "magnetic_order": "ferromagnetic, undecided", "vCPU_hours": 62, "longest_run": "Our DFT code, PBE0 relaxation (14 atoms, 4×4×4 k-mesh, spin-polarised, 5 steps): 67 min on 16 vCPUs (Intel Xeon)"}, {"method": "r²SCAN0", "program": "our DFT code", "values": {"volume": 17.93}, "magnetic_order": "ferrimagnetic", "vCPU_hours": 62, "longest_run": "Our DFT code, r²SCAN0 relaxation (14 atoms, 4×4×4 k-mesh, spin-polarised, 8 steps): 59 min on 16 vCPUs (AMD EPYC)", "notes_on_the_results": {"notes": ["Its relaxed structure has space group Imma, to within 0.1 Å."]}}, {"method": "r²SCANh", "program": "our DFT code", "values": {"volume": 17.26, "a": 9.887}, "magnetic_order": "ferromagnetic, undecided", "vCPU_hours": 27, "longest_run": "Our DFT code, r²SCANh relaxation (14 atoms, 4×4×4 k-mesh, spin-polarised, 4 steps): 20 min on 16 vCPUs (AMD EPYC)"}]}}